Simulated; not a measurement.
{"title": "A matched pair for the selective deposition of As-doped Si: AsH₃, with no inhibitor, on bare Si and on SiO₂", "precursor": "AsH₃ [arsine]", "series": ["Selective deposition: AsH₃ [arsine], with no inhibitor, on two surfaces. The first is each member in turn, and the second is amorphous SiO₂ with 4.1 OH per nm²", "Selective deposition: each precursor, with no inhibitor, on two surfaces. The first is bare Si(100), with buckled dimers (p(2×2)), and the second is amorphous SiO₂ with 4.1 OH per nm²", "Selective deposition: AsH₃ [arsine], with no inhibitor, on two surfaces. The first is bare Si(100), with buckled dimers (p(2×2)), and the second is each member in turn"], "method": "Plane-wave PAW DFT, on periodic slabs. Learned potentials quenched any glass and proposed the poses and paths, and r²SCAN+rVV10 refined the lowest, so it gives the structures, bond lengths and charges. The other functionals' energies are single points on those structures, with hybrids only where the slab has a gap. A lower pose or path may exist, and only a few sorts of first reaction were searched.", "known_errors": "Such calculations failed our test of whether they predict a measured selectivity. A kinetic rule, which we fixed beforehand, turned their energies into a call of growth on one surface, on the other, or with no selectivity. It was right for 22 of 50 published cases (44%), where always saying “no selectivity” is right for 25. Of the 25 selective cases it got 6 and had 3 backwards, and it called 9 of the other 25 selective. Where all the functionals agreed it was right for 19 of 38. On 24 further cases it got 11, as does that same guess. This tests the slabs, the energies and that rule together, and says nothing of any one energy's accuracy. The simpler comparisons of rates that are given here weren't tested themselves, and neither they nor the methods' agreement should be read as a forecast of whether or where a film grows. Each surface is one small, ideal patch, which is taken to stay as it is. A rate is that of the most reactive site that was found, however scarce, so a face with few such sites can seem as reactive as one with many. Steps, grain boundaries, dirt, later reactions, the precursor's decomposition in the gas and the growth of nuclei are left out, so a ratio of first steps' rates isn't a film's selectivity. This method's transition states missed our check against measurements: r²SCAN+rVV10 put 18 of 19, mostly of small molecules on silicon and metals, lower against the gas than experiments do, and was off by 0.38 eV on average (76% of their mean size, or 3.7 decades in a rate at 250 °C), and rev-vdW-DF2 by 0.30 eV (59%). A second check judged r²SCAN+rVV10's mean errors by pass marks that we fixed beforehand. Its measurements are mostly of small molecules, and its desorptions mostly of weakly bound ones, near 200 K. The 55 free-energy barriers to desorption from metals were 22% off, mostly too high, which passes, but is no better than guessing one value for all (rev-vdW-DF2 was 30% off, mostly too low, and misses). Without Au and Ag r²SCAN+rVV10's error is 32%, which would miss. The 31 on bare oxides and graphite were 18% off, which passes (rev-vdW-DF2 was 29% off, and misses). The 20 prefactors of desorption were 1.5 decades off, mostly too high, which only just passes, but is no better than guessing one value for all. The 16 free-energy barriers to a first reaction on metals were 26% off, mostly too low, which misses (rev-vdW-DF2 was 26% off, mostly too low, and misses). The 14 free-energy barriers to a layer's decomposition on metals were 51% off, mostly too high, which misses, and is no better than guessing one value for all (rev-vdW-DF2 was 50% off, and misses). The worst was four times too high, in a perfect layer that left its fragments no free site, and 3 more layers gave no value. The 10 chances that a precursor reacts at a collision were 4.2 decades off, too high in 8, which misses, and is no better than guessing one value for all (rev-vdW-DF2 was 4.0 decades off, too high in 8, and misses). About half of those references are our estimates from the dose that saturates a face, whereas the calculation is for its best site. The 12 chances that H₂ or CH₄ reacts at a collision with a metal were 1.6 decades off, too high in 12, which passes (rev-vdW-DF2 was 1.0 decades off, too high in 10, and passes). The 43 full layers' densities were 27% off, which misses. On metals the outcome was right for 42 of 43 molecules that react on heating, and 18 of 27 that leave whole, which misses. Another 5 of its slowest cases hadn't ended. No rate was checked for a precursor of Mo, Ru or Hf, on a native oxide, or for any precursor on a layer. The SiO₂ slab isn't in its lowest form. The values here count from the slab as it was prepared, unless they say otherwise.", "definitions": "Energies are electronic ones, in eV, with no zero-point term. A binding energy, a top and a reaction energy count from the surface and the molecule apart, and are negative where they lie lower. A reaction's top is its highest saddle, or what stands in for one, and its products may lie higher still. Its barrier is that top above the whole molecule's bound state, as it's given. No barrier was searched between that state and the gas or a path's start, so the desorption barrier is taken as the binding's size. A reaction's values are those of the site where its path was followed, and its product may lie lower at another. A table of the fastest reaction's rates takes each method's own fastest at each temperature. A star marks what is bound to the surface, and ·H a molecule or ligand that has taken up a hydrogen.", "rates": {"about": "Rates are by transition-state theory, from each named method's energies on r²SCAN+rVV10's structures, with a value for each temperature. The spread is the range of the methods' logarithms. rev-vdW-DF2 and optB88-vdW are close kin, so their agreement shows little. Gases are ideal, with their translation, rigid rotation, symmetry number and spin. Calculated vibrations are r²SCAN+rVV10's harmonic ones, of the whole molecule and of the surface's light atoms that it engages. A small imaginary one counts as real, and any under 50 cm⁻¹ is raised to that. Estimated vibrations come from a rule of ours, which turns a gas's rigid motions into soft vibrations and is fitted to calculated ones, so their prefactors are only typical ones. On 919 calculated states, most of them outside that fit, it misses the free energy's thermal part by 12% on average (about 13-fold in a rate at 280 °C), and by far more with bulky ligands, so it's shifted to match a like calculated state where there is one. Every site is taken to cover 0.2 nm², to match the calculated one, to ignore its neighbours and to trap each molecule that strikes it while it's empty. Desorption follows from that by detailed balance. “At once” marks a constant over kT/h, about 10¹³ s⁻¹, where this theory fails and no spread is given. A reaction's rate is how fast an unreacted site is converted for good, if that were its only reaction. A product can fall back until its by-product leaves, or until a further step uses it up, which is assumed to take a second. Only the time that a site spends unreacted is counted, so a rate can exceed that step's. The rate includes the wait for a molecule, so it can't exceed the collisions, and methods that all reach that limit may still differ on the barrier. Tunnelling, other conformers and a weakly bound molecule's free gliding are left out, so the spread isn't the whole error. These are single steps on an ideal face, and not rates of growth.", "celsius": [400, 500, 600], "pressures_Pa": {"precursor": 10}}, "surfaces": {"bare Si": {"is": "bare Si(100), with buckled dimers (p(2×2))", "note": "The p(2×2) buckling stands in for the real face's closely related c(4×2).", "slab's_band_edges_from_the_vacuum_eV": {"r²SCAN+rVV10": {"highest_filled": -5.35, "lowest_empty": -4.9}, "HSE06-D3(BJ)": {"highest_filled": -5.51, "lowest_empty": -4.7}}}, "SiO₂": {"is": "amorphous SiO₂ with 4.1 OH per nm²", "note": "This is one patch of 1.5 nm² of one glass, whose sites differ from each other and from other patches'. It has strained small rings, and hollows about 5 Å deep.", "slab's_band_edges_from_the_vacuum_eV": {"r²SCAN+rVV10": {"highest_filled": -8.15, "lowest_empty": -1.93}, "HSE06-D3(BJ)": {"highest_filled": -9.09, "lowest_empty": -1.75}}}}, "precursor_on_the_clean_surfaces": {"bare Si": {"cell": "1.18 nm², 72 atoms before the gas, 2×2 k-points and 510 eV", "doubts": ["Scissions were searched for within a row of dimers. One across the trough between two rows is given only if a pose fell that way, and its top might be lower, as one molecule's was by 0.25 eV."], "whole_molecule": {"held_by": "1 bond between its As and the face's Si", "shortest_distances_Å": {"its As to the face's Si": 2.42}, "binding_energy_eV": {"r²SCAN+rVV10": -1.0, "rev-vdW-DF2": -0.85, "optB88-vdW": -0.87, "HSE06-D3(BJ)": -1.19, "spread": "0.34 eV (34%)"}, "vibrations": "calculated", "desorption": {"log10_prefactor_per_second_at_500_C": 15.1, "log10_rate_constant_per_second": {"r²SCAN+rVV10": [8.9, 9.7, 10.3], "rev-vdW-DF2": [10.0, 10.7, 11.2], "optB88-vdW": [9.8, 10.5, 11.0], "HSE06-D3(BJ)": [7.4, 8.4, 9.2], "spread": [2.3, 2.0]}}}, "fastest_reaction_by_r²SCAN+rVV10_at_500_C": {"equation": "AsH₃ → AsH₂* + H*", "doubts": ["Some of these results are doubtful; see the notes after them."], "sort": "scission of its As–H bond", "lengths_at_its_top_Å": {"As–H, parting": 1.71, "As–Si, forming": 2.38, "H–Si, forming": 1.98}, "barrier_eV": {"r²SCAN+rVV10": 0.25, "rev-vdW-DF2": 0.25, "optB88-vdW": 0.27, "HSE06-D3(BJ)": 0.31, "spread": "0.06 eV (24%)"}, "top_eV": {"r²SCAN+rVV10": -0.75, "rev-vdW-DF2": -0.6, "optB88-vdW": -0.6, "HSE06-D3(BJ)": -0.88, "spread": "0.28 eV (37%)"}, "reaction_energy_eV": {"r²SCAN+rVV10": -2.4, "rev-vdW-DF2": -1.98, "optB88-vdW": -2.09, "HSE06-D3(BJ)": -2.42, "spread": "0.44 eV (18%)"}, "vibrations": "calculated", "log10_prefactor_per_second_at_500_C": 12.6, "notes_on_the_results": {"doubts": ["By r²SCAN+rVV10 at 500 °C its product mostly falls back, so its rate rests on the assumed further step, and would be higher if that is quicker.", "Its reaction energy is that of a lower form of the product, to which no way was calculated."]}}}, "SiO₂": {"cell": "1.45 nm², 101 atoms before the gas, 1×1 k-points and 540 eV", "whole_molecule": {"held_by": "1 hydrogen bond between its As and the face's H", "shortest_distances_Å": {"its As to the face's H": 2.42}, "bader_charge_of_the_bound_molecule_e": 0.06, "binding_energy_eV": {"r²SCAN+rVV10": -0.42, "rev-vdW-DF2": -0.4, "optB88-vdW": -0.5, "HSE06-D3(BJ)": -0.53, "ωB97M-V": -0.43, "spread": "0.13 eV (31%)"}, "vibrations": "calculated", "desorption": {"log10_prefactor_per_second_at_500_C": 14.2, "log10_rate_constant_per_second": {"r²SCAN+rVV10": [12.3, 12.6, 12.7], "rev-vdW-DF2": [12.5, 12.7, 12.9], "optB88-vdW": [11.8, 12.1, 12.3], "HSE06-D3(BJ)": [11.5, 11.8, 12.1], "ωB97M-V": [12.3, 12.6, 12.7], "spread": [1.0, 0.9, 0.8]}}}, "fastest_reaction_by_r²SCAN+rVV10_at_500_C": {"equation": "O–H* + AsH₃ → O–AsH₂* + H₂", "sort": "exchange of its H with the face's O–H", "lengths_at_its_top_Å": {"O–H, parting": 1.68, "As–H, parting": 1.89, "H–H, forming": 0.82, "As–O, forming": 2.27}, "barrier_eV": {"r²SCAN+rVV10": 2.7, "rev-vdW-DF2": 2.47, "optB88-vdW": 2.46, "HSE06-D3(BJ)": 2.79, "ωB97M-V": 2.77, "spread": "0.33 eV (12%)"}, "top_eV": {"r²SCAN+rVV10": 2.28, "rev-vdW-DF2": 2.07, "optB88-vdW": 1.96, "HSE06-D3(BJ)": 2.26, "ωB97M-V": 2.34, "spread": "0.38 eV (17%)"}, "reaction_energy_with_the_by_product_in_the_gas_eV": {"r²SCAN+rVV10": 0.31, "rev-vdW-DF2": 0.24, "optB88-vdW": 0.11, "HSE06-D3(BJ)": 0.31, "ωB97M-V": 0.28, "spread": "0.20 eV (65%)"}, "desorption_barrier_of_the_by_product_eV": {"r²SCAN+rVV10": 0.09, "rev-vdW-DF2": 0.08, "optB88-vdW": 0.1, "HSE06-D3(BJ)": 0.11, "ωB97M-V": 0.09, "spread": "0.03 eV"}, "vibrations": "calculated and estimated", "log10_prefactor_per_second_at_500_C": 12.1}, "other_reactions": [{"equation": "AsH₃ → AsH₂* + H*, with the H going to the face's O, opening one of the face's Si–O bonds", "r²SCAN+rVV10": {"top_eV": 1.81, "reaction_energy_eV": 0.62}, "notes_on_the_results": {"doubts": ["At 500 °C its product mostly falls back."]}}]}}, "comparison": {"about": "These are calculated steps on ideal slabs, and no forecast of whether or where a film grows, even where the methods agree. A rule that we built on such steps called 22 of 50 published cases of selective deposition rightly (44%), where always saying “no selectivity” gets 25. What follows comes from the same states as the rates above. The precursor's uptake is how often an empty site gains it for at least a second. Where the bound molecule stays that long, every collision is assumed to count, less any that a calculated saddle before that state turns back. Otherwise it's the collisions times the chance of its likeliest reaction that leaves its central atom there. It has a range where a product can fall back or carry that atom off, or where the whole molecule, if it ignored its neighbours, would fill most sites but leaves within a second, as the further step that uses that state up takes a second or no time. Where r²SCAN+rVV10 has a by-product leave within that second, its calculated exit is the further step, and gives no range.", "log10_of_the_precursor's_uptake_on_bare Si_over_that_on_SiO₂": {"r²SCAN+rVV10": ["16.6 to 20.5", "13.9 to 17.3", "10.8 to 16.3"], "rev-vdW-DF2": ["14.4 to 18.9", "10.8 to 16.7", "8.1 to 14.9"], "optB88-vdW": ["15.3 to 17.2", "11.6 to 16.0", "8.8 to 14.3"], "HSE06-D3(BJ)": ["15.8 to 20.4", "13.3 to 17.3", "10.3 to 16.2"], "spread": [3.3, 3.1, 2.7]}, "at_500_C": "By r²SCAN+rVV10, on bare Si the precursor is taken up by reacting (AsH₃ → AsH₂* + H*), at about 10^3 s⁻¹. On SiO₂ the precursor is taken up by reacting (O–H* + AsH₃ → O–AsH₂* + H₂), at under 10^-10 s⁻¹. Its calculated uptake is at least tenfold faster on bare Si by all 4 methods."}, "run_times": {"about": "Measured hours of all the calculations that this pair draws on, most of which other records share. A card is a GPU.", "programs": ["dft", "dft", "PET-MAD-S 1.6.0", "simple-dftd3 1.7"], "r²SCAN+rVV10": {"core_hours": 66.26}, "rev-vdW-DF2": {"core_hours": 5.67}, "optB88-vdW": {"core_hours": 4.84}, "HSE06-D3(BJ)": {"core_hours": 13.88}, "ωB97M-V": {"core_hours": 49.67, "card_hours": 0.01}, "searches, and other runs": {"core_hours": 70.88, "card_hours": 0.07}}}